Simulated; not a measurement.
{"formula": "CaLaRu2Ge2", "space_group": "P4mm", "property": "optical response and colour of a metal", "method": {"name": "r²SCAN", "program": "dft", "known_error": "In our tests on 21 metals, its reflectance near 633 nm missed the measured one by 4 percentage points in the median, but by 19 to 28 in copper, TiN and AuAl₂, and in an earlier test by 38 in VN."}, "notes": ["The spectrum is that of independent particles, without local fields or spin–orbit coupling. The free electrons' damping isn't calculated, but taken as 0.1 eV. The transitions between bands are smeared by 0.1 eV, and their lifetimes, which would smooth peaks and dips, are left out.", "A reflectance is a flat surface's at normal incidence, and the colour is that of its mirror reflection in daylight. They and ε are means over polarisations. The film is free-standing and has that mean ε, and the sunlight is AM1.5G. The sphere is far smaller than the wavelength, and a value for a range is a mean over photon energy.", "r²SCAN misplaces the f levels of La, so the transitions from or to them are unreliable.", "The lowest plasmon is taken as the first energy at which ε₁ rises through zero with an ε₂ under 2, or under 5 if that zero is sharp. The strongest peak of energy loss can lie far higher. Over 8 eV ε₁ often grazes zero, so the plasmon can be many eV wide, and another zero could have counted. Its energy hasn't been tested against measurement."], "values": {"unscreened_plasma_energy_of_free_electrons_eV": 2.65, "polarisation_of_plasmon_and_onset": "none, as they are those of the mean ε", "lowest_plasmon_eV": 14.28, "interband_onset_eV": null, "reflectance_percent": {"450 nm": 43, "550 nm": 47, "633 nm": 53, "650 nm": 53}, "permittivity_at_633_nm": {"ε1": 2.9, "ε2": 22}, "interband_ε2": {"0.5 eV": 12, "0.75 eV": 14, "1 eV": 17, "1.25 eV": 25, "1.5 eV": 22, "2 eV": 21, "3 eV": 9.8, "5 eV": 8.5}, "colour_CIELAB": {"L*": 75, "a*": 3, "b*": 6, "C*": 7}, "sunlight_absorbed_by_an_opaque_piece_percent": 51, "daylight_through_a_10_nm_film_percent": 28, "width_of_hyperbolic_range_eV": 0.0, "absorption_of_a_small_sphere_in_water_um2_per_um3": {"400 to 700 nm": 16, "700 to 1350 nm": 4.5}, "mean_interband_ε2_from_800_to_2500_nm": 19}, "structure": {"cell": {"a": 4.345, "c": 6.802}, "sites": [["Ca", "1a", 0, 0, 0], ["La", "1b", 0.5, 0.5, 0.3777], ["Ru", "2c", 0.5, 0, 0.6919], ["Ge", "1a", 0, 0, 0.5078], ["Ge", "1b", 0.5, 0.5, 0.8735]], "relaxed_in": "r²SCAN", "starting_structure": "a calculated one from the Open Quantum Materials Database"}, "ground_state": {"method": "r²SCAN", "program": "dft", "energy_above_hull_meV_per_atom": 0, "magnetic_order": "none"}, "notes_on_the_results": {"notes": ["The free electrons' plasma energy is 2.65 eV (2.7 across c and 2.6 along c). The mean ε₁ first rises through zero at 0.49 eV, but with an ε₂ of 17 that is too damped to count as a plasmon. The lowest zero that is sharp, or has little loss, is the plasmon at 14.28 eV.", "Up to 8 eV, the mean ε₂ of the transitions between bands has local peaks of 25 at 1.3 eV and 11 at 3.9 eV. It is already over 1 at 0.3 eV, the lowest energy that is looked at, so no onset is given. A clear window, in which it stays under 1 just above the plasmon, is looked for only where the plasmon lies under 5 eV.", "At 633 nm, depending on the polarisation, it reflects 56% across c and 47% along c, a contrast of 8 points by the unrounded values.", "The absorption of a small sphere of it in water has no strong, clear peak between 0.5 and 5 eV, but rises to 52 μm² per μm³ by 5 eV. The sphere's plasmon needs ε₁ near −3.5 and a small ε₂.", "From 3.97 eV to 4.50 eV, ε₁ is negative for one polarisation and positive for another, and that is the widest of several such stretches. But to count as hyperbolic it has to be larger in size than ε₂ in both, and no such range is 0.05 eV wide. Within that stretch it comes nearest at 4.20 eV, where ε is −1.3 + 8.3i across c and 3.2 + 12i along c."]}, "run_times": {"this_property": ["r²SCAN single point with independent-particle optics (6 atoms, 490 k-points, 245-point k-mesh for the optics, 106 bands, k·p interpolation between the k-points): 62 s on 4 vCPUs (AMD EPYC)."]}}